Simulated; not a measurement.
{"formula": "Ru2MnGe", "space_group": "Fm-3m", "property": "surface energy and work function", "of": {"face": "(1 1 1)", "terminations": ["Ge, with Ru at 0.85 Å beneath it as cut", "Ru, with Mn at 0.87 Å beneath it as cut"]}, "method": {"name": "r²SCAN on a slab", "program": "dft", "known_error": "In our r²SCAN tests on four faces of Fe and Ni, work functions were 0.25 to 1.0 eV too low, and Fe's mean surface energy matched measurement; other magnets' are untested."}, "notes": ["Those differ slightly, which adds to the error of any difference between the runs, and can by itself fail a check.", "The slab was started in the crystal's magnetic order, and no other was tried at the face.", "The surface stress is rough: in our test on one face of a metal, it went from 0.8 to 1.9 N/m with the mesh and the thickness.", "The moments are sizes, for each element's outermost atoms, however deep those lie. Each is within a sphere whose radius is about 0.4 of its atom's shortest bond, so a change in that bond at the face changes the value by that alone.", "The cut breaks 25.9 Ru–Ge (2.58 to 2.60 Å), 19.4 Mn–Ge (2.99 Å), 19.4 Ru–Ru (2.97 Å) and 13.0 Ru–Mn (2.58 Å) bonds per nm², for the two new faces together.", "The slab's two sides differ, so its energy and stress are their means, and any pair of numbers is in the order of the terminations.", "The slab is bare and stoichiometric. A learned potential (PET-OMat) chose its cut and starting positions, from which r²SCAN relaxed it, with its middle held. A reconstruction may have been missed, and no other thickness was tried.", "The remaining notes are on the crystal's structure and ground state.", "r²SCAN can give a metal moments that are too large, or that the real one lacks, and can choose the wrong order."], "caution": "The crystal's structure or ground state is in some doubt; see the notes after the results.", "structure": {"cell": {"a": 5.971}, "sites": [["Ru", "8c", 0.25, 0.25, 0.25], ["Mn", "4a", 0, 0, 0], ["Ge", "4b", 0.5, 0.5, 0.5]], "relaxed_in": "r²SCAN", "starting_structure": "a calculated one from the Materials Cloud three-dimensional crystals database, as copied in the data set Massive Atomic Diversity", "slab": {"atoms": 16, "thickness_A": 13.8, "surface_cell": {"a": 4.22, "b": 4.22, "gamma": 120.0}}}, "values": {"mean_surface_energy_J_per_m2": 2.65, "work_function_eV": [5.17, 4.52], "mean_tensile_surface_stress_averaged_over_directions_N_per_m": 1.3, "outer_atoms_move_out_from_slab_middle_A": [{"Ge": -0.16}, {"Ru": -0.23}], "moment_within_spheres_of_topmost_atoms_μB": [{"Mn": 3.27}, {"Mn": 3.48}], "their_moment_within_spheres_in_the_crystal_μB": [{"Mn": 3.37}, {"Mn": 3.37}]}, "ground_state": {"method": "r²SCAN", "program": "dft", "energy_above_hull_meV_per_atom": 0, "magnetic_order": "antiferromagnetic"}, "notes_on_the_results": {"notes": ["Another cut of this face gives 2.55 J/m², as the mean of its two sides.", "Another cut of this face gives 2.73 J/m².", "The remaining notes are on the crystal's structure and ground state.", "In its magnetic order, a distortion shifts atoms by up to 0.01 Å, which is averaged out in the structure that is given."]}, "run_times": {"this_property": ["The learned potential PET-OMat, first guess at the structure, which DFT may not use (8 atoms): 9 s on 4 vCPUs (Intel Xeon).", "The learned potential PET-OMat, screening and relaxations of candidate slabs, 3 runs (at most 96 atoms): from 22 s (1 face) to 65 s (7 faces) on 16 vCPUs, summing to 1.8 min.", "r²SCAN relaxation in a fixed cell, 4 runs (spin-polarised, cell with vacuum): from 32 s (16 atoms, 81 k-points, 5 steps) to 3.0 min (32 atoms, 45 k-points, 6 steps) on 16 vCPUs (AMD EPYC), summing to 6.0 min.", "r²SCAN single point, 7 runs (spin-polarised): from 23 s (8 atoms, 1,690 k-points) to 2.4 min (32 atoms, 104 k-points, cell with vacuum) on 16 vCPUs (AMD EPYC), summing to 11 min.", "r²SCAN single point, 2 runs (spin-polarised, cell with vacuum): 61 s (16 atoms, 169 k-points) and 8.4 min (32 atoms, 104 k-points) on 16 vCPUs (AMD EPYC).", "r²SCAN relaxation in a fixed cell (32 atoms, 45 k-points, spin-polarised, cell with vacuum, 4 steps): 11 min on 16 vCPUs (AMD EPYC).", "Together these used 10 vCPU-hours.", "These runs were for 5 cuts of its faces together."]}}